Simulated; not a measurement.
{"formula": "RbIO3", "space_group": "Pmn2_1", "property": "refractive index and optical absorption", "method": {"name": "r²SCAN by independent particles, moved to HSE06's gap, without excitons, local fields, phonons or spin–orbit coupling", "program": "dft", "known_error": "In our tests on 54 crystals with direct gaps over 1.2 eV, it missed the refractive index measured below the gap by 3% on average, while Abbe numbers were about a quarter too high, and absorption near the edge was often only half the measured."}, "notes": ["Local fields, which are strong in a molecule or a molecular ion, would lower the index most along its bonds, and can halve the birefringence. If p, d or f levels of I form a band edge, spin–orbit coupling mixes them, which can shrink the spread between polarisations.", "The onsets share the error of HSE06's gap. In our tests on 150 semiconductors to which it gave 1 to 4 eV, HSE06 missed the measured gap by 0.3 eV on average, and was up to about 1 eV too narrow in ionic ones.", "Coordinates of k are in the reciprocal axes of the conventional cell.", "The remaining notes are on the crystal's structure and ground state.", "The gap in r²SCAN is typically 20 to 30% too narrow, by our tests."], "caution": "Some of these results are doubtful; see the notes after them.", "values": {"refractive_index_at_long_wavelengths": 1.87, "electronic_permittivity": 3.51, "refractive_index_at_589_nm": 1.93, "refractive_index_at_589_nm_by_polarisation": {"along a": 1.99, "along b": 1.93, "along c": 1.86}, "birefringence_at_long_wavelengths": 0.119, "birefringence_at_589_nm": 0.137, "abbe_number": 22, "onset_of_direct_absorption_at_1_per_μm_eV": 3.88, "onset_above_band_gap_eV": 0.04, "onset_of_direct_absorption_at_10_per_μm_eV": 4.5, "direct_absorption_at_589_nm_per_μm": 0, "efficiency_of_an_ideal_solar_cell_0.5_μm_thick_by_direct_absorption_percent": 0.1}, "structure": {"cell": {"a": 6.415, "b": 4.528, "c": 6.443}, "sites": [["Rb", "2a", 0, -0.0045, 0], ["I", "2a", 0, 0.4797, 0.4884], ["O", "2a", 0, 0.0815, 0.5233], ["O", "4b", 0.2164, 0.5124, 0.308]], "relaxed_in": "r²SCAN", "starting_structure": "a calculated one from the Alexandria database"}, "ground_state": {"method": "r²SCAN", "program": "dft", "energy_above_hull_meV_per_atom": 0, "magnetic_order": "none"}, "notes_on_the_results": {"notes": ["Every transition is moved up by 0.74 eV, which makes the least direct gap 3.85 eV, as in HSE06. That is also its band gap.", "The transition across r²SCAN's least direct gap, at the zone-boundary point k = (0, 0.5, 0), is allowed: its Kane energy 2|p|²/m is 2.15 eV, as a mean over polarisations (6.5 along a, 0.00 along b and 0.00 along c).", "Some polarisation reaches 1 per μm at 3.85 eV, and at 4.26 eV all of them do, a spread of 0.41 eV. By axis, it is first reached at 3.85 eV along a, 4.26 eV along b and 4.17 eV along c.", "Up to 11 eV, the mean ε₂, smoothed by 0.1 eV, has peaks of 3.2 at 5.4 eV and 3.5 at 8.8 eV.", "Spin–orbit coupling, which is left out, narrows the least direct gap by 0.09 eV, and may move the onsets by as much."]}, "run_times": {"this_property": ["HSE06 single point with band energies (10 atoms, 36 k-points, bands at 1 k-point): 12 s on 16 vCPUs (Intel Xeon).", "r²SCAN single point with independent-particle optics (10 atoms, 90 k-points, 45-point k-mesh for the optics, 82 bands, k·p interpolation between the k-points): 38 s on 4 vCPUs (Intel Xeon).", "r²SCAN single point with independent-particle optics (10 atoms, 90 k-points, 1 k-point for the optics, 19 empty bands): 34 s on 4 vCPUs (Intel Xeon).", "Together these used 8.0 vCPU-minutes."]}}